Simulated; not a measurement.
{"formula": "Na2SrPaS4", "space_group": "I-4m2", "property": "refractive index and optical absorption", "method": {"name": "r²SCAN+rVV10 by independent particles, moved to HSE06's gap, without excitons, local fields, phonons or spin–orbit coupling", "program": "dft", "known_error": "In our test on PbTe, whose gap spin–orbit coupling nearly closes, this method falsely made it a solar cell of 28% efficiency."}, "notes": ["Spin–orbit coupling, which is left out, splits a partly filled f shell, and may change the gap and this spectrum markedly.", "The onsets share the error of HSE06's gap. We have no test on such magnets, and in our tests on four magnetic dioxides of actinides HSE06 missed the measured gap by 0.3 eV on average.", "The remaining notes are on the crystal's structure and ground state.", "Few compounds of Pa have been made, so a missing competing phase is likelier than usual.", "A partly filled 5f shell has several states in r²SCAN, and a calculation can end in one that is up to 0.1 eV per atom above the lowest, with another gap and another ranking of the magnetic orders.", "r²SCAN puts the filled 5f levels of protactinium too high and the empty ones too low, so the real gap may be much wider than r²SCAN's.", "The ground state's two gaps alone don't show whether spin–orbit coupling has inverted the bands.", "With spin–orbit coupling a gap in r²SCAN+rVV10 is usually too narrow, unless the bands are inverted, so it needn't be nearer the real one than the gap without.", "r²SCAN+rVV10 can choose the wrong magnetic order, or give one to a crystal that really has none."], "caution": "Some of these results are doubtful; see the notes after them.", "structure": {"cell": {"a": 5.694, "c": 11.998}, "sites": [["Na", "2a", 0, 0, 0], ["Na", "2c", 0, 0.5, 0.25], ["Sr", "2b", 0, 0, 0.5], ["Pa", "2d", 0, 0.5, 0.75], ["S", "4e", 0, 0, 0.2507], ["S", "4f", 0, 0.5, 0.5279]], "relaxed_in": "r²SCAN+rVV10", "starting_structure": "a calculated one from the Alexandria database"}, "values": {"refractive_index_at_long_wavelengths": 2.14, "electronic_permittivity": 4.57, "refractive_index_at_589_nm": 2.24, "refractive_index_at_589_nm_by_polarisation": {"across c": 2.22, "along c": 2.29}, "birefringence_at_long_wavelengths": 0.038, "birefringence_at_589_nm": 0.074, "abbe_number": null, "onset_of_direct_absorption_at_1_per_μm_eV": 2.39, "onset_above_band_gap_eV": 0.33, "onset_of_direct_absorption_at_10_per_μm_eV": 4.51, "direct_absorption_at_589_nm_per_μm": 0.15, "efficiency_of_an_ideal_solar_cell_0.5_μm_thick_by_direct_absorption_percent": 10.1}, "ground_state": {"method": "r²SCAN+rVV10", "program": "dft", "energy_above_hull_meV_per_atom": 43, "magnetic_order": "antiferromagnetic"}, "notes_on_the_results": {"notes": ["Spin–orbit coupling takes much of r²SCAN+rVV10's gap, so this spectrum, which lacks it, may be far from the real one.", "Every transition is moved up by 1.29 eV, which makes the least direct gap 2.06 eV, as in HSE06. That is also its band gap.", "The transition across r²SCAN+rVV10's least direct gap is weak: its Kane energy 2|p|²/m is 0.01 eV, as a mean over polarisations (0.00 across c and 0.03 along c). The first transition at that point whose mean Kane energy is 1 eV or more lies 2.69 eV higher.", "Direct absorption that is under 1 per μm, but can still matter in a thick piece, begins at the least direct gap of 2.06 eV.", "Some polarisation reaches 1 per μm at 2.37 eV, and at 2.71 eV all of them do, a spread of 0.34 eV. By axis, it is first reached at 2.41 eV across c and 2.37 eV along c. In between, the strongest absorption falls back to 1.1 per μm, at 2.68 eV.", "Up to 9 eV, the mean ε₂, smoothed by 0.1 eV, has peaks of 0.22 at 2.5 eV, 5.9 at 5.3 eV and 6.9 at 7.4 eV.", "Light of 589 nm lies above the direct gap, so the index there is the real part of a complex one, which we haven't tested and which can change fast with the wavelength. The mean index rises by 0.0300 from 656 to 486 nm, for an Abbe number of 41.4, which doesn't count, since the crystal absorbs at or near those wavelengths.", "Sunlight (AM1.5G) offers 13.3 mA/cm² above the band gap of 2.06 eV, of which a film 500 nm thick on a mirror, with no reflection at its front, absorbs 6.3. With only the radiative loss of a perfect absorber with that gap, a film's efficiency would be 10.1%. That is as uncertain as the absorption near the edge.", "The shift exceeds the gap that it corrects, so the strength of the absorption near the edge is uncertain. Where that absorption is strong, the index is uncertain too, even at long wavelengths. In a magnet one shift for all transitions is crude, and those within an ion's own shell, which colour many such crystals, are missing. With Pa, spin–orbit coupling could lower the edge by anything from almost nothing to about 1.2 eV, and no value from this spectrum is corrected for that. If p, d or f levels of Pa form a band edge, spin–orbit coupling mixes them, which can brighten a weak or forbidden transition, though not one that parity forbids, and can shrink the spread between polarisations. r²SCAN+rVV10 misplaces the f levels of Pa, so the transitions from or to them are unreliable.", "The order of its spins splits polarisations that the given structure makes alike, so the spread of the onsets is unsure, and the birefringence may owe something to that order.", "The remaining notes are on the crystal's structure and ground state.", "The ground state's moments on protactinium are the spins alone, without the orbital moments that spin–orbit coupling brings. The real moments on protactinium, and their order, may be quite different, or they may vanish."]}, "run_times": {"this_property": ["HSE06 single point with band energies, 2 runs (16 atoms, 3×3×3 k-mesh, bands at 5 k-points, spin-polarised): 2.7 to 3.0 min each on 16 vCPUs (AMD EPYC).", "PBEsol+U single point, 2 runs (16 atoms, 8 k-points, spin-polarised): 6 to 11 s each on 4 vCPUs (AMD EPYC).", "PBEsol+U search for the lowest filling of the orbitals (16 atoms, 8 k-points, spin-polarised, light settings): 70 s on 4 vCPUs (AMD EPYC).", "r²SCAN+rVV10 single point with independent-particle optics, 2 runs (16 atoms, 5×5×5 k-mesh, spin-polarised): 31 s (1 k-point for the optics, 58 empty bands) and 5.0 min (106 empty bands, k·p interpolation between the k-points) on 16 vCPUs (AMD EPYC).", "Together these used 3.1 vCPU-hours."]}}